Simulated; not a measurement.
{"formula": "W2SeS3", "space_group": "Pm", "property": "pair of antisites", "of": {"defect": "S and Se on each other's sites", "charge": 0}, "method": {"name": "r²SCAN+rVV10 supercell, relaxed in a fixed cell", "program": "dft", "known_error": "It wasn't checked against measurement; in seven tests a larger cell changed it by up to 0.34 eV, and may change it by more where the two atoms aren't neighbours or leave their sites."}, "notes": ["Two nearby atoms of unlike elements, from among S and Se, were exchanged in a supercell of 72 atoms that repeats every 11.7 Å, and all atoms were relaxed in the fixed cell.", "Only the neutral defect was calculated, though in a crystal with a gap a charged one may cost less.", "An element's sites are numbered in the order in which the structure lists them.", "The values leave out spin–orbit coupling.", "The remaining notes are on the crystal's structure and ground state.", "The gap in r²SCAN+rVV10 is typically 20 to 30% too narrow, by our tests.", "With spin–orbit coupling a gap in r²SCAN+rVV10 is usually too narrow, so it needn't be nearer the real one than the gap without."], "caution": "The crystal's structure or ground state is in some doubt; see the notes after the results.", "structure": {"cell": {"a": 5.544, "b": 3.204, "c": 7.343, "beta": 120.31}, "sites": [["W", "1a", 0, 0, 0], ["W", "1b", 0.4943, 0.5, 0.9994], ["Se", "1a", 0.8442, 0, 0.2696], ["S", "1a", 0.5032, 0, 0.758], ["S", "1b", -0.0016, 0.5, 0.7539], ["S", "1b", 0.3274, 0.5, 0.2443]], "relaxed_in": "r²SCAN+rVV10", "starting_structure": "a calculated one from the Open Quantum Materials Database"}, "values": {"energy_to_exchange_two_nearby_atoms_eV": -0.03}, "ground_state": {"method": "r²SCAN+rVV10", "program": "dft", "energy_above_hull_meV_per_atom": 3, "magnetic_order": "none"}, "notes_on_the_results": {"notes": ["The cheapest pair is S1–Se (3.60 Å), whose exchange takes −0.03 eV. Since that is below zero, the crystal is lower with some atoms exchanged than in this order.", "The mean distance to the atoms that were nearest to each site goes from 2.41 to 2.53 Å with Se on S1's site (3 W) and from 2.53 to 2.40 Å with S on Se's site (3 W).", "The crystal's gap in r²SCAN+rVV10 is 1.12 eV, and the swap leaves no level deep in it, and no free electrons or holes.", "A learned potential (PET-OMat) gave DFT its first guesses, and found no other low minimum by pushing the atoms around this pair, leaving aside any in which it goes back. Also relaxed: S2–Se (3.59 Å), 0.01 eV higher; S1–Se (3.24 Å), 0.02 eV higher; S3–Se (3.20 Å), 0.04 eV higher. The relaxation kept any symmetry that the pair has, which may be all that stops its atoms from going back.", "The remaining notes are on the crystal's structure and ground state.", "The crystal's relaxation moved far from the starting structure."]}, "run_times": {"this_property": ["The learned potential PET-OMat, relaxations of a supercell with an antisite pair (72 atoms, 4 defect positions): 45 s on 16 vCPUs (AMD EPYC).", "r²SCAN+rVV10 relaxation in a fixed cell, 5 runs (72 atoms, 4 k-points): from 25 s (4 steps) to 48 s (5 steps) on 16 vCPUs (AMD EPYC), summing to 3.1 min.", "r²SCAN+rVV10 single point, 12 runs (72 atoms): from 31 s (4 k-points, spin-polarised) to 66 s (16 k-points) on 16 vCPUs (AMD EPYC), summing to 8.5 min.", "r²SCAN+rVV10 single point, 2 runs (6 atoms): 4 s (48 k-points) and 8 s (192 k-points) on 4 vCPUs (AMD EPYC).", "Together these used 3.3 vCPU-hours.", "Its runs, timed or not, include those on the perfect crystal."]}}